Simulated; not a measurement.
{"material": "amorphous Al₇₈Ta₁₅La₇ oxide", "family": "amorphous high-κ oxides", "design": {"base": "Al", "second": "Ta", "second_percent": 15, "third": "La", "third_percent": 7, "fourth": null, "fourth_percent": 0, "nitrogen": 0}, "nominal_atomic_percent": {"Al": 29.43, "La": 2.64, "O": 62.26, "Ta": 5.66}, "method": "One cell of this glass, which learned potentials quenched from the melt and DFT then relaxed. One cell's values scatter about the glass's. Springs kept the hot anions from pairing. So fast a quench leaves more disorder than a real glass has, and the composition may really crystallise or unmix. VASP then calculated the cells in r²SCAN+rVV10 at one k-point, without spin. A cell counts as relaxed if no force is over 0.15 eV/Å. A learned potential proposes how the ions follow a strain or a field, and directions in which it slides are pinned. That can leave one cell's modulus a fifth too high. The moduli are Voigt's averages, an upper bound. Neighbours are counted within 1.32 times the cation's usual distance to its three nearest anions, and their means are over the cations. The mean bond length averages each kind of bond's median. The formation energy is from the elements' crystals and molecules, whose runs had their own cutoff and k-meshes, with no correction. The electrons' responses are plain r²SCAN's. The spectrum is of independent electrons on a finer mesh, with the empty bands raised by HSE06's shift. Tauc's line is fitted where α is 30,000 to 200,000 per cm, and no gap is given where it ends well below the cells' lowest transitions. The index is at 633 nm, from ε∞ in a finite field, with that spectrum's dispersion.", "check_against_measurements": {"summary": "Against measurements on dense films and bulk glasses of oxides and oxynitrides, this method's mean error, and its root-mean-square error in a change, were: density 1% low and 5% (45 cases); Young's modulus 18% low and 21% (29 cases); index 1% high and 3% (34 cases); dielectric constant κ 3% low and 37% (76 cases); Tauc gap 13% low and 23% (31 cases, and 1 with no value). Over amorphous materials of all sorts, they were 1% high and 2% for 50 bond lengths, and 1% high and 13% for 53 coordination numbers. No formation energy or thermal conductivity was compared.", "properties": {"density": {"bar": "met", "least_change_taken_as_resolved": "12%"}, "Young's modulus": {"bar": "missed, with an error in a change of 21% (23% among films), against a bar of 11% and 64% for predicting no change", "least_change_taken_as_resolved": "26%"}, "refractive index": {"bar": "missed, with an error in a change of 4.1% among films, against a bar of 3.5% and 19% for predicting no change", "least_change_taken_as_resolved": "7%"}, "dielectric constant κ": {"bar": "missed, with an error in a change of 37% (45% among films), against a bar of 15% and 90% for predicting no change", "least_change_taken_as_resolved": "57%"}, "Tauc gap": {"bar": "missed, with an error in a change of 23%, against a bar of 9% and 39% for predicting no change", "least_change_taken_as_resolved": "26%"}, "mean bond length": {"bar": "missed, with an error in a change of 2.7% among films, against a bar of 2% and 22% for predicting no change", "least_change_taken_as_resolved": "4%"}, "mean coordination number": {"bar": "missed, with an error in a change of 13% (15% among films), against a bar of 10% and 69% for predicting no change", "least_change_taken_as_resolved": "17%"}}}, "atoms_in_the_cell": {"Al": 30, "La": 3, "O": 62, "Ta": 5}, "density_g_per_cm3": 4.576, "youngs_modulus_gpa": 150.733, "mean_coordination": 5.132, "mean_bond_length_angstrom": 1.921, "formation_energy_ev_per_atom": -3.234, "static_dielectric_constant": 12.677, "refractive_index": 1.805, "tauc_gap_ev": 5.055, "bulk_modulus_gpa": 126.499, "shear_modulus_gpa": 57.912, "electronic_dielectric_constant": 3.187, "hse06_gap_between_levels_at_gamma_ev": 5.095, "failures": [], "structure_from_the_learned_potential": {"cubic_cell_side_angstrom": 10.472, "positions_angstrom": {"Al": [[8.751, 7.865, 7.795], [9.445, 2.899, 2.972], [2.971, 5.991, 10.317], [1.885, 0.962, 4.777], [6.38, 9.842, 9.013], [6.191, 2.697, 8.906], [10.431, 5.766, 10.318], [5.616, 1.231, 1.067], [1.052, 4.849, 8.002], [8.949, 5.428, 2.688], [7.948, 9.318, 5.134], [0.169, 9.133, 0.635], [8.577, 0.858, 0.557], [2.453, 4.153, 5.892], [2.501, 8.302, 4.396], [7.688, 4.017, 0.628], [1.404, 7.99, 9.118], [2.548, 0.34, 1.912], [9.387, 2.951, 9.061], [8.332, 0.608, 7.751], [4.065, 4.76, 8.1], [9.804, 7.563, 4.756], [0.564, 0.634, 8.716], [4.346, 8.657, 0.652], [4.91, 4.173, 0.936], [9.949, 10.316, 2.944], [1.142, 9.114, 6.704], [7.18, 5.214, 7.844], [9.665, 1.437, 5.792], [9.531, 4.536, 5.563]], "La": [[4.27, 0.703, 6.938], [7.388, 7.408, 0.716], [6.251, 5.969, 4.667]], "O": [[0.047, 7.519, 0.019], [2.499, 3.781, 7.883], [4.488, 1.934, 9.029], [2.893, 7.79, 0.174], [9.173, 1.295, 2.356], [0.04, 8.078, 7.826], [6.322, 8.971, 4.643], [1.447, 5.306, 0.73], [5.978, 6.582, 6.904], [5.182, 9.18, 7.637], [8.015, 4.968, 6.282], [9.173, 9.0, 3.858], [6.865, 0.391, 0.055], [4.199, 10.427, 1.132], [7.696, 6.665, 2.938], [0.206, 4.249, 2.705], [8.223, 0.368, 5.895], [5.64, 4.069, 7.864], [9.154, 2.261, 7.334], [3.691, 4.202, 9.986], [9.521, 2.95, 4.772], [2.751, 2.349, 5.632], [1.897, 6.913, 3.26], [0.191, 0.71, 4.448], [1.044, 9.707, 9.718], [10.112, 4.643, 8.963], [2.486, 1.506, 3.234], [8.033, 3.897, 2.589], [3.547, 5.436, 6.481], [7.901, 9.348, 8.237], [2.349, 1.631, 0.655], [0.151, 0.171, 7.021], [5.326, 8.198, 2.12], [9.68, 5.869, 4.325], [0.915, 8.093, 5.245], [2.742, 4.207, 4.054], [7.987, 6.592, 8.719], [6.315, 0.491, 2.553], [4.613, 2.699, 2.076], [8.867, 2.677, 0.342], [7.698, 3.815, 9.026], [6.122, 2.826, 0.287], [5.687, 8.573, 10.03], [1.625, 6.178, 8.971], [9.004, 5.473, 0.862], [6.62, 1.097, 8.086], [0.687, 2.394, 9.19], [8.549, 7.879, 5.997], [2.529, 8.379, 7.703], [6.317, 5.238, 0.757], [2.381, 0.881, 8.295], [3.942, 7.749, 5.306], [3.248, 9.438, 3.218], [4.755, 0.925, 4.546], [0.72, 4.662, 6.279], [5.358, 3.782, 4.628], [9.068, 9.638, 1.163], [4.16, 6.382, 8.84], [2.414, 10.008, 5.638], [9.291, 0.746, 9.323], [0.986, 9.892, 2.026], [3.7, 5.332, 1.71]], "Ta": [[4.147, 2.62, 3.912], [4.319, 7.506, 7.185], [1.95, 5.221, 2.606], [5.225, 9.693, 3.32], [2.65, 2.36, 9.484]]}}, "structure_relaxed_by_dft": {"cubic_cell_side_angstrom": 10.426, "positions_angstrom": {"Al": [[8.718, 7.844, 7.77], [9.365, 2.878, 2.917], [2.937, 5.933, 10.254], [1.923, 0.925, 4.753], [6.35, 9.821, 8.933], [6.209, 2.66, 8.976], [10.361, 5.731, 10.249], [5.445, 1.25, 0.867], [1.041, 4.452, 8.115], [8.966, 5.421, 2.723], [7.903, 9.279, 5.097], [0.13, 9.102, 0.562], [8.51, 0.891, 0.585], [2.458, 4.13, 5.881], [2.492, 8.238, 4.377], [7.666, 4.054, 0.704], [1.395, 7.87, 9.054], [2.462, 0.296, 1.887], [9.314, 2.949, 9.061], [8.318, 0.661, 7.705], [4.081, 4.758, 8.024], [9.758, 7.513, 4.757], [0.627, 0.719, 8.667], [4.273, 8.603, 0.596], [4.91, 4.212, 0.973], [9.914, 10.256, 2.959], [1.164, 9.089, 6.697], [7.159, 5.188, 7.835], [9.658, 1.434, 5.749], [9.514, 4.445, 5.608]], "La": [[4.312, 0.797, 6.888], [7.36, 7.429, 0.727], [6.292, 5.952, 4.647]], "O": [[0.057, 7.476, 10.401], [2.672, 3.653, 7.824], [4.587, 1.705, 9.456], [2.817, 7.733, 0.113], [9.075, 1.244, 2.38], [0.048, 8.038, 7.764], [6.298, 8.961, 4.552], [1.422, 5.237, 0.717], [5.957, 6.494, 6.928], [5.187, 9.18, 7.522], [7.982, 4.922, 6.279], [9.136, 8.946, 3.838], [6.835, 0.469, 10.395], [4.058, 10.347, 1.078], [7.754, 6.693, 2.992], [0.177, 4.226, 2.678], [8.22, 0.361, 5.872], [5.588, 3.931, 7.858], [9.131, 2.302, 7.273], [3.708, 4.152, 9.973], [9.484, 2.911, 4.717], [2.766, 2.333, 5.568], [1.846, 6.91, 3.23], [0.23, 0.667, 4.428], [1.014, 9.673, 9.606], [9.942, 4.66, 8.92], [2.463, 1.483, 3.188], [7.972, 3.934, 2.628], [3.543, 5.436, 6.433], [7.924, 9.363, 8.234], [2.086, 1.579, 0.639], [0.211, 0.229, 6.994], [5.254, 8.159, 2.066], [9.699, 5.803, 4.389], [0.912, 8.097, 5.224], [2.713, 4.2, 4.035], [7.933, 6.593, 8.708], [6.155, 0.544, 2.401], [4.43, 2.713, 1.959], [8.887, 2.726, 0.435], [7.648, 3.797, 9.034], [6.179, 2.904, 0.399], [5.63, 8.579, 9.946], [1.61, 5.994, 8.901], [8.969, 5.492, 0.899], [6.581, 1.139, 8.0], [0.773, 2.61, 9.002], [8.476, 7.84, 5.978], [2.538, 8.29, 7.678], [6.292, 5.3, 0.802], [2.457, 0.925, 8.307], [3.957, 7.694, 5.252], [3.182, 9.412, 3.218], [4.732, 0.936, 4.514], [0.734, 4.461, 6.351], [5.336, 3.795, 4.491], [8.97, 9.588, 1.06], [4.159, 6.338, 8.816], [2.474, 9.972, 5.676], [9.3, 0.919, 9.287], [0.927, 9.798, 1.99], [3.67, 5.367, 1.694]], "Ta": [[4.103, 2.622, 3.83], [4.306, 7.477, 7.137], [1.916, 5.208, 2.59], [5.16, 9.682, 3.254], [2.741, 2.349, 9.551]]}}, "run_times": ["melt and quench on the learned potential PET-MAD-S 1.6 (with VASP's single points, to correct its pressure), 6 runs (100 to 101 atoms): 4,938 to 5,905 s each on 4 vCPUs (AMD EPYC, Intel Xeon).", "r²SCAN+rVV10 relaxation in VASP, 6 runs (100 to 101 atoms): 326 to 703 s each on 16 vCPUs (AMD EPYC, Intel Xeon).", "r²SCAN response to a field in VASP, 4 runs (100 to 101 atoms): 1,532 to 1,843 s each on 16 vCPUs (AMD EPYC).", "r²SCAN+rVV10 force constants in VASP, 4 runs (100 to 101 atoms): 526 to 903 s each on 16 vCPUs (AMD EPYC, Intel Xeon).", "r²SCAN+rVV10 elastic constants in VASP, 6 runs (100 to 101 atoms): 844 to 1,369 s each on 16 vCPUs (AMD EPYC, Intel Xeon).", "HSE06 levels in VASP, 4 runs (100 to 101 atoms): 163 to 249 s each on 16 vCPUs (AMD EPYC, Intel Xeon).", "r²SCAN optical spectrum in VASP, 4 runs (100 to 101 atoms): 662 to 944 s each on 16 vCPUs (AMD EPYC)."]}